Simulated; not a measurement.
{"material": "amorphous SiO₂/largely crystalline HfO₂ with an oxide layer of 75% Ge and 25% Mg", "family": "dipole layers between amorphous silica and largely crystalline hafnia", "design": {"dopant": "Mg", "codopant": "Ge", "share": 75}, "added_cations_1e14_per_cm2": {"Ge": 5.44, "Mg": 1.81}, "method": "Learned potentials made this structure. NEP89 quenched the two films, and PET-MAD relaxed them, and then, with every mass set to 25 u, melted the middle of the stack at 5000 K, held it at 3200 K for 4.5 ps, cooled it to 1400 K in 9 ps and then to 100 K, and relaxed it. r²SCAN at 500 eV (PAW, Γ point, dipole correction) then relaxed it for up to 12 steps, towards 0.12 eV/Å. Atoms tagged 0 stayed where the potentials put them, and those tagged 2 moved as one body. The undoped stacks' and crystalline oxides' values were calculated beforehand in the DFT code, with the same PAW files. A threshold shift is the vacuum step of a blank, which is the same stack with a layer of HfO₂, less this stack's.", "check_against_measurements": "This method missed its check: for six elements, differences between mean shifts were 0.32 V off, where 0.25 was allowed and predicting no change gives 0.44. That supports a large change's direction, and not its size. The other quantities are unchecked. No measured shift was compared for Ge.", "limits": "There is no silicon channel, gate metal or fixed charge, and the layer was put at the interface by hand. The potentials have no explicit long-range electrostatics. PET-MAD's energies favour large dipoles more than r²SCAN's do, so it probably exaggerates differences between layers. The slab's free faces can set its gap. The melt's height is fixed by an assumed volume for each oxide, which the added thickness mostly repeats.", "note": "This is one small glass. Its step scatters from glass to glass by 0.6 to 1.2 V, depending on the layer, so only the mean of many is a prediction. A state's shares are as the DFT code divides it among the atoms, and another division would give other shares.", "zero_of_the_shifts": "The blank only adds HfO₂ to HfO₂, which should shift nothing, yet its vacuum step lies 0.26 ± 0.05 V from that of the stack with no layer, for an unknown cause. So the zero of these shifts is unsure by about that much, and those from the blank were mostly more negative than the measured ones. This layer's mean shift is negative from the blank and positive from the stack with no layer, so the calculation doesn't show which way it moves a threshold.", "threshold_shift_of_all_cells_V": {"mean": -0.193, "standard_error": 0.07, "cells": 127, "mean_from_the_stack_with_no_layer": 0.063}, "r2SCAN": {"vacuum_step_hafnia_less_silica_eV": 0.67, "slab_gap_eV": 2.252, "highest_filled_state_shares": {"O": 0.96, "Si": 0.0, "Hf": 0.04, "Mg": 0.0, "Ge": 0.0}, "lowest_empty_state_shares": {"O": 0.53, "Si": 0.07, "Hf": 0.04, "Mg": 0.01, "Ge": 0.35}, "threshold_shift_V": -2.259, "largest_force_left_eV_per_angstrom": 0.046, "dopants": {"Ge": {"effective_coordination_number": 4.02, "oxygen_bond_angstrom": 1.766, "share_of_its_oxygens_on_Si": 0.27, "share_of_its_oxygens_on_Hf": 0.73}, "Mg": {"effective_coordination_number": 4.4, "oxygen_bond_angstrom": 1.995, "share_of_its_oxygens_on_Si": 0.6, "share_of_its_oxygens_on_Hf": 0.4}}, "Si_O_Si_bridges": 42, "oxygens_on_one_Si": 12, "O_O_bonds": 0}, "structure_from_the_learned_potentials": {"cell_angstrom": [10.5, 10.5, 29.0], "elements": "O Si O O Si O O O O O O O Si Si O O Si Si O O Si O O O O O O Si Si O Si Si O Si Si Si O Si O O O Si Si O O O O O Si Si O O Si Si O O O O O O Si O O O O Si O O O O Si O O O O Hf O O Hf O O O O O O O Hf O O O O O O Hf O O O O Hf O O O Hf Hf O O Hf Hf O O O O O O O O Hf O Hf O Hf Hf O Hf O Hf O Hf O Hf Hf O Hf O O Hf O Hf Hf O O Hf O Hf O Mg O O O Mg Ge Ge O Ge O O O O O Ge Ge O Ge O O O", "tags": "1110101000100111000001001001111110110001010111110001001000010100101100101222221122111122212121221122121111222111111212221222212121112121222112111111111111111111111111", "positions_angstrom": [[2.202, 4.712, 10.532], [2.129, 7.632, 11.978], [9.12, 2.815, 11.915], [10.174, 3.996, 5.33], [5.098, 2.458, 11.234], [6.128, 1.006, 5.807], [5.306, 1.466, 9.958], [4.032, 7.667, 8.431], [0.287, 7.834, 7.645], [8.171, 8.088, 7.995], [6.518, 2.657, 11.942], [9.475, 1.37, 5.721], [5.433, 10.312, 6.702], [3.122, 3.755, 9.571], [9.853, 8.672, 10.002], [8.221, 1.702, 15.033], [9.619, 8.668, 8.395], [2.504, 10.096, 6.963], [2.319, 4.42, 5.708], [2.261, 8.677, 6.161], [0.765, 8.012, 6.101], [8.454, 7.958, 12.105], [1.303, 0.606, 6.59], [10.314, 9.224, 5.49], [8.792, 7.5, 19.822], [5.412, 8.695, 6.384], [7.575, 3.194, 5.631], [1.916, 4.8, 12.127], [1.91, 2.482, 14.2], [8.36, 5.325, 11.628], [5.804, 6.45, 14.318], [7.897, 1.826, 11.605], [10.105, 4.14, 9.937], [4.936, 7.294, 7.127], [7.505, 6.696, 11.655], [9.588, 4.304, 11.452], [6.409, 2.52, 7.934], [6.594, 1.3, 8.995], [6.242, 6.45, 7.574], [2.525, 2.3, 9.472], [8.523, 5.543, 8.553], [9.876, 8.632, 11.632], [10.264, 0.127, 6.374], [7.849, 1.354, 10.014], [0.311, 4.821, 12.347], [2.077, 0.924, 13.512], [6.976, 6.951, 10.128], [10.361, 9.949, 12.406], [9.132, 2.937, 6.038], [0.816, 5.0, 5.962], [6.099, 10.469, 8.185], [2.345, 7.715, 10.385], [6.217, 2.586, 6.309], [9.75, 4.507, 8.427], [2.624, 6.219, 12.607], [9.269, 3.171, 7.642], [0.504, 5.069, 7.56], [4.152, 6.164, 6.25], [0.719, 6.55, 5.397], [4.042, 1.474, 12.012], [3.755, 4.588, 6.481], [2.362, 3.548, 13.067], [2.544, 9.824, 8.555], [3.454, 4.271, 8.044], [0.53, 7.6, 12.209], [7.463, 6.754, 8.567], [4.48, 3.78, 10.59], [7.918, 0.509, 12.524], [3.888, 0.28, 6.561], [4.923, 3.544, 5.982], [3.339, 8.634, 9.507], [9.679, 10.195, 7.837], [9.646, 9.711, 14.896], [2.735, 2.392, 21.65], [0.009, 2.384, 21.845], [4.139, 7.633, 22.14], [2.767, 0.635, 23.601], [8.019, 0.635, 23.602], [0.343, 5.653, 17.182], [9.817, 0.91, 20.004], [0.003, 5.88, 21.85], [8.013, 4.134, 23.616], [1.941, 9.752, 18.677], [7.258, 6.442, 15.233], [4.107, 0.509, 19.966], [3.77, 7.444, 19.985], [9.386, 4.13, 22.141], [2.763, 4.132, 23.611], [0.328, 0.629, 23.66], [9.003, 4.312, 20.001], [2.726, 5.878, 21.653], [6.506, 4.111, 16.719], [7.976, 5.878, 21.655], [5.316, 4.35, 18.4], [7.986, 2.394, 21.655], [0.01, 9.378, 21.842], [4.957, 7.786, 14.726], [4.544, 10.482, 14.474], [1.477, 2.383, 23.233], [8.016, 7.631, 23.606], [1.704, 5.322, 15.812], [5.574, 7.638, 23.67], [5.461, 9.302, 15.937], [8.532, 2.439, 19.318], [4.364, 2.54, 17.918], [6.581, 2.913, 19.286], [4.139, 4.134, 22.14], [6.728, 2.386, 23.238], [5.256, 9.383, 21.849], [3.846, 5.547, 17.676], [5.91, 9.362, 19.228], [9.233, 4.46, 15.563], [0.362, 2.427, 14.711], [4.01, 4.339, 19.991], [9.957, 9.747, 18.021], [0.324, 7.632, 23.665], [3.301, 6.505, 15.955], [5.579, 0.634, 23.663], [9.391, 7.629, 22.138], [5.572, 4.134, 23.669], [7.843, 9.167, 18.893], [4.145, 0.636, 22.137], [2.764, 7.631, 23.608], [6.723, 5.883, 23.241], [5.26, 2.387, 21.848], [5.573, 1.165, 18.871], [5.252, 5.886, 21.854], [0.987, 8.713, 17.007], [2.733, 9.382, 21.652], [2.692, 5.732, 19.483], [1.046, 9.689, 14.161], [7.582, 0.679, 18.748], [1.476, 9.379, 23.233], [4.071, 8.234, 17.1], [7.985, 9.382, 21.653], [2.908, 1.411, 17.025], [0.322, 4.13, 23.667], [9.396, 0.63, 22.135], [6.726, 9.383, 23.235], [1.625, 10.494, 16.017], [1.025, 4.886, 18.861], [1.472, 5.878, 23.237], [6.479, 5.806, 19.171], [3.919, 9.098, 19.017], [2.9, 2.539, 15.445], [3.441, 0.739, 9.809], [9.359, 2.569, 17.48], [4.626, 0.178, 17.266], [4.12, 9.575, 10.514], [8.428, 8.187, 15.644], [0.544, 0.404, 18.869], [8.289, 0.157, 14.195], [10.016, 7.434, 16.501], [7.787, 5.152, 16.391], [1.754, 7.089, 17.855], [4.699, 5.41, 14.842], [1.38, 1.782, 18.228], [7.199, 8.714, 17.087], [6.322, 6.507, 12.769], [3.662, 0.099, 13.034], [9.466, 2.698, 15.748], [7.119, 9.48, 14.666], [8.119, 5.848, 19.686], [8.722, 5.63, 17.808], [1.817, 8.106, 15.161], [2.67, 9.043, 12.757]]}, "structure_after_r2SCAN": {"cell_angstrom": [10.5, 10.5, 29.0], "elements": "O Si O O Si O O O O O O O Si Si O O Si Si O O Si O O O O O O Si Si O Si Si O Si Si Si O Si O O O Si Si O O O O O Si Si O O Si Si O O O O O O Si O O O O Si O O O O Si O O O O Hf O O Hf O O O O O O O Hf O O O O O O Hf O O O O Hf O O O Hf Hf O O Hf Hf O O O O O O O O Hf O Hf O Hf Hf O Hf O Hf O Hf O Hf Hf O Hf O O Hf O Hf Hf O O Hf O Hf O Mg O O O Mg Ge Ge O Ge O O O O O Ge Ge O Ge O O O", "tags": "1110101000100111000001001001111110110001010111110001001000010100101100101222221122111122212121221122121111222111111212221222212121112121222112111111111111111111111111", "positions_angstrom": [[2.14, 4.737, 10.47], [2.075, 7.676, 11.95], [9.07, 2.812, 11.929], [10.174, 3.996, 5.33], [5.065, 2.471, 11.214], [6.128, 1.006, 5.807], [5.294, 1.476, 9.94], [4.032, 7.667, 8.431], [0.287, 7.834, 7.645], [8.171, 8.088, 7.995], [6.49, 2.691, 11.898], [9.475, 1.37, 5.721], [5.433, 10.312, 6.702], [3.084, 3.757, 9.561], [9.836, 8.589, 9.976], [7.972, 1.622, 14.834], [9.619, 8.668, 8.395], [2.504, 10.096, 6.963], [2.319, 4.42, 5.708], [2.261, 8.677, 6.161], [0.765, 8.012, 6.101], [8.398, 7.926, 12.071], [1.303, 0.606, 6.59], [10.314, 9.224, 5.49], [8.521, 7.378, 19.555], [5.412, 8.695, 6.384], [7.575, 3.194, 5.631], [1.81, 4.833, 12.058], [1.696, 2.459, 14.048], [8.239, 5.296, 11.576], [5.58, 6.411, 14.126], [7.851, 1.825, 11.578], [10.051, 4.108, 9.936], [4.936, 7.294, 7.127], [7.421, 6.691, 11.606], [9.498, 4.305, 11.44], [6.409, 2.52, 7.934], [6.594, 1.3, 8.995], [6.242, 6.45, 7.574], [2.504, 2.298, 9.444], [8.523, 5.543, 8.553], [9.785, 8.657, 11.588], [10.264, 0.127, 6.374], [7.86, 1.396, 9.975], [0.207, 4.935, 12.278], [1.932, 0.922, 13.343], [6.93, 6.977, 10.083], [10.232, 10.057, 12.202], [9.132, 2.937, 6.038], [0.816, 5.0, 5.962], [6.099, 10.469, 8.185], [2.281, 7.74, 10.352], [6.217, 2.586, 6.309], [9.75, 4.507, 8.427], [2.532, 6.241, 12.55], [9.269, 3.171, 7.642], [0.504, 5.069, 7.56], [4.152, 6.164, 6.25], [0.719, 6.55, 5.397], [4.005, 1.478, 11.965], [3.755, 4.588, 6.481], [2.191, 3.522, 12.928], [2.544, 9.824, 8.555], [3.454, 4.271, 8.044], [0.482, 7.732, 12.26], [7.463, 6.754, 8.567], [4.432, 3.79, 10.575], [7.757, 0.444, 12.385], [3.888, 0.28, 6.561], [4.923, 3.544, 5.982], [3.327, 8.63, 9.501], [9.679, 10.195, 7.837], [9.442, 9.602, 14.655], [2.397, 2.243, 21.338], [-0.329, 2.234, 21.533], [3.801, 7.484, 21.828], [2.429, 0.486, 23.289], [7.68, 0.486, 23.289], [0.084, 5.509, 16.868], [9.444, 0.695, 19.703], [-0.335, 5.731, 21.537], [7.675, 3.985, 23.304], [1.606, 9.598, 18.447], [7.018, 6.369, 15.03], [3.746, 0.419, 19.691], [3.484, 7.299, 19.692], [9.048, 3.981, 21.828], [2.425, 3.983, 23.298], [-0.01, 0.479, 23.348], [8.707, 4.188, 19.693], [2.388, 5.728, 21.341], [6.246, 3.989, 16.424], [7.638, 5.729, 21.343], [5.038, 4.255, 18.103], [7.647, 2.245, 21.342], [-0.329, 9.229, 21.529], [4.732, 7.738, 14.546], [4.407, 10.507, 14.444], [1.138, 2.234, 22.92], [7.677, 7.482, 23.294], [1.46, 5.234, 15.488], [5.236, 7.489, 23.358], [5.229, 9.18, 15.862], [8.229, 2.317, 19.054], [4.109, 2.433, 17.665], [6.304, 2.838, 19.011], [3.801, 3.985, 21.828], [6.389, 2.237, 22.925], [4.917, 9.234, 21.536], [3.571, 5.434, 17.372], [5.612, 9.309, 19.004], [8.974, 4.367, 15.292], [0.13, 2.352, 14.482], [3.724, 4.217, 19.677], [9.648, 9.621, 17.69], [-0.014, 7.482, 23.353], [3.046, 6.417, 15.682], [5.241, 0.485, 23.35], [9.053, 7.48, 21.825], [5.234, 3.985, 23.357], [7.547, 9.102, 18.738], [3.806, 0.487, 21.824], [2.425, 7.482, 23.295], [6.385, 5.734, 22.928], [4.922, 2.238, 21.535], [5.273, 1.089, 18.666], [4.914, 5.737, 21.542], [0.722, 8.566, 16.75], [2.395, 9.232, 21.34], [2.392, 5.597, 19.184], [0.864, 9.663, 13.959], [7.258, 0.601, 18.391], [1.137, 9.229, 22.92], [3.755, 8.13, 16.894], [7.647, 9.232, 21.341], [2.633, 1.306, 16.85], [-0.017, 3.981, 23.354], [9.058, 0.481, 21.823], [6.387, 9.234, 22.922], [1.378, 10.416, 15.798], [0.772, 4.695, 18.509], [1.133, 5.729, 22.924], [6.204, 5.709, 18.841], [3.6, 9.008, 18.829], [2.641, 2.502, 15.317], [3.408, 0.741, 9.849], [9.125, 2.494, 17.24], [4.31, 0.053, 17.098], [4.135, 9.561, 10.485], [8.186, 8.095, 15.478], [0.216, 0.25, 18.585], [8.052, 0.054, 14.064], [9.79, 7.298, 16.19], [7.526, 5.046, 16.145], [1.458, 6.941, 17.599], [4.473, 5.343, 14.564], [1.08, 1.641, 18.026], [6.94, 8.538, 16.94], [6.151, 6.531, 12.596], [3.554, 0.144, 13.008], [9.226, 2.616, 15.519], [6.886, 9.391, 14.542], [7.836, 5.732, 19.388], [8.474, 5.541, 17.536], [1.609, 8.035, 14.924], [2.626, 9.085, 12.664]]}, "run_times": ["melt and quench of 2 cells with the learned potential PET-MAD, 64 runs (166 atoms): 1,960 to 6,501 s each on 4 vCPUs (AMD EPYC, Intel Xeon).", "r²SCAN relaxation, 128 runs (166 atoms): 92 to 930 s each on 16 vCPUs (AMD EPYC, Intel Xeon).", "HSE06 single point, 4 runs (166 atoms): 463 to 975 s each on 16 vCPUs (AMD EPYC, Intel Xeon)."]}